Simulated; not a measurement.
{"formula": "Au2HfAl", "space_group": "Fm-3m", "property": "vacancy", "of": {"defect": "Au vacancy", "charge": 0}, "method": {"name": "r²SCAN supercell, relaxed in a fixed cell", "program": "dft", "known_error": "In 25 pure metals the vacancy's energy was 0.3 eV from the measured one on average and up to 1.1 eV off; no alloy or metallic compound was checked, and of magnetic compounds only two oxides, whose O vacancies were 0.3 and 0.9 eV too high."}, "notes": ["It is in a supercell of 48 atoms that repeats every 9.3 Å.", "Its cell was run without spin, so no moment was looked for.", "In the compound the chemical potential of Au is at most its element's, and wherever it is lower, the vacancy costs less by as much.", "The values leave out spin–orbit coupling."], "caution": "Some of these results are doubtful; see the notes after them.", "values": {"formation_energy_with_its_atom_put_in_its_element_eV": 0.76, "the_same_with_no_atom_moved_eV": 1.26, "element_as": "fcc Au (space group Fm-3m)", "change_of_net_moment_muB": null}, "structure": {"cell": {"a": 6.573}, "sites": [["Au", "8c", 0.25, 0.25, 0.25], ["Hf", "4a", 0, 0, 0], ["Al", "4b", 0.5, 0.5, 0.5]], "relaxed_in": "r²SCAN", "starting_structure": "a calculated one from the Materials Project"}, "ground_state": {"method": "r²SCAN", "program": "dft", "energy_above_hull_meV_per_atom": 51, "magnetic_order": "none"}, "notes_on_the_results": {"notes": ["Relaxing moves the nearest atoms: 4 Hf by 0.04 Å inwards; 4 Al by 0.03 Å inwards; 6 Au by 0.18 Å inwards on average.", "One Au lies 7.3 Å away, about as far as the supercell reaches, yet its bond to one Au, which is 4.6 Å from the defect, goes from 3.29 to 3.14 Å. So the distortion may be that of the defect and its copies together, and a lone one's may differ. A learned potential (PET-OMat) gave DFT its first guess, and found no other low minimum by pushing the atoms around this vacancy."]}, "run_times": {"this_property": ["The learned potential PET-OMat, relaxations of a supercell with a vacancy (47 atoms, 1 defect position): 31 s on 16 vCPUs (AMD EPYC).", "r²SCAN relaxation in a fixed cell, 2 runs (18 k-points): 53 s (48 atoms, 5 steps) and 65 s (47 atoms, 6 steps) on 16 vCPUs (AMD EPYC).", "r²SCAN single point, 2 runs: 19 s (4 atoms, 2,304 k-points) and 40 s (47 atoms, 18 k-points) on 16 vCPUs (AMD EPYC).", "r²SCAN single point (4 atoms, 6×6×6 k-mesh): 2 s on 4 vCPUs (Intel Xeon 6975P-C).", "r²SCAN single point (47 atoms, 192 k-points): 2.4 min on 16 vCPUs (AMD EPYC).", "Together these used 94 vCPU-minutes.", "Its runs, timed or not, include those on the perfect crystal, but not any shared ones behind its element's energy."]}}